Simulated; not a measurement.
{"formula": "Cd2GeI6", "space_group": "R-3m", "property": "spin–orbit splittings at the band edges", "method": {"name": "r²SCAN with spin–orbit coupling", "program": "dft", "known_error": "In our tests on 11 semiconductors with no atom heavier than tellurium, r²SCAN's split-off energies were typically 5% under the measured ones (in Carrier and Wei, arXiv:cond-mat/0403409), while its gaps are usually too narrow, and its spin splittings have had only one test against measurement (Sakano et al., arXiv:1205.3005)."}, "notes": ["The bands, and so the gap, were made self-consistent with spin–orbit coupling, with no atom moved.", "The crystal has an inversion, which with time reversal keeps every level twofold, so no band's spins are split.", "Coordinates of k are in the reciprocal axes of the conventional cell.", "The remaining notes are on the crystal's structure and ground state.", "The gap of a halide in r²SCAN+rVV10 is typically 25 to 35% too narrow, by our tests."], "structure": {"cell": {"a": 4.238, "c": 62.205}, "sites": [["Cd", "6c", 0, 0, 0.4445], ["Ge", "3a", 0, 0, 0], ["I", "6c", 0, 0, 0.0834], ["I", "6c", 0, 0, 0.1945], ["I", "6c", 0, 0, 0.3053]], "relaxed_in": "r²SCAN+rVV10", "starting_structure": "a calculated one, made by putting other elements into a structure from the Materials Project or the Crystallography Open Database and relaxing it with the learned potential PET-OMat"}, "values": {"r²SCAN_gap_without_the_coupling_eV": 2.21, "r²SCAN_gap_with_the_coupling_eV": 2.13, "valence_top_at": "near k = (0.08, 0.09, 1.44)", "conduction_bottom_at": "zone-boundary point k = (0, 0.5, 1)", "valence_spin_splitting_meV": 0, "valence_spin_splitting_coefficient_α_eV_Å": 0, "conduction_spin_splitting_meV": 0, "conduction_spin_splitting_coefficient_α_eV_Å": 0}, "ground_state": {"method": "r²SCAN+rVV10", "program": "dft", "energy_above_hull_meV_per_atom": 0, "magnetic_order": "none"}, "notes_on_the_results": {"notes": ["Without the coupling, neither edge is a threefold level that lies clear of the other bands, so no split-off energy is given."]}, "run_times": {"this_property": ["r²SCAN single point, 2 runs (9 atoms): 7 s (49 k-points) and 15 s (169 k-points) on 4 vCPUs (Intel Xeon).", "r²SCAN single point with band energies, 4 runs (9 atoms, 49 k-points): from 14 s (bands at 19 k-points) to 20 s (bands at 44 k-points) on 4 vCPUs (Intel Xeon), summing to 70 s.", "r²SCAN+SOC single point with band energies (9 atoms, 49 k-points, with a search for the band edges over many further k-points): 22 s on 16 vCPUs (Intel Xeon).", "Together these used 12 vCPU-minutes."]}}